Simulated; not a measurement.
{"formula": "K2ReH9", "space_group": "P-62m", "property": "an insulator's quasiparticle gap, as photoemission measures it", "method": {"name": "a repeat of G₀W₀, starting from the crystal as relaxed in r²SCAN", "program": "VASP 6.6.1", "settings": {"start": "r²SCAN"}, "as_run": ["G₀W₀ was repeated only on a coarser k-mesh and with the smaller bases, with no estimate of the repeat's own error. The corrections for finer meshes and for the largest basis are our DFT code's in both results, and are unchecked."], "by_quantity": ["band gap, least direct gap: G₀W₀ from r²SCAN"], "the_first_calculation_in_general": "One step of many-body perturbation theory corrects a starting functional's band edges for screened exchange and correlation. Excitons, phonons and spin–orbit coupling, which usually lower absorption edges, are left out. Started from r²SCAN it averaged 0.1 eV above 24 simple solids' measured gaps, and started from HSE06 0.3, scattering by 0.2. From r²SCAN, shallow filled d levels left gaps too narrow, by 1.4 eV in CuCl and 0.5 in ZnO, probably partly because our basis is incomplete. Our DFT code calculates the quasiparticle levels. Our own scripts extrapolate them in plane waves and k-points, interpolate the corrections onto the crystal's denser bands, and for heavy atoms may estimate spin–orbit coupling from its effect in r²SCAN."}, "notes": ["VASP repeated G₀W₀ from r²SCAN on the ground state's structure, with its own PAW files, on 2 k-points. VASP also repeated the runs that extrapolate the basis, up to a cutoff of 165 eV in the screening, on a coarse mesh. The corrections for finer meshes and higher cutoffs are our DFT code's."], "caution": "Some of these results are doubtful; see the notes after them.", "values": {"band_gap_by_G₀W₀_from_r²SCAN_in_eV": 7.95, "least_direct_gap_by_G₀W₀_from_r²SCAN_in_eV": 8.05, "excess_of_the_least_direct_gap_over_the_band_gap_by_G₀W₀_from_r²SCAN_in_eV": 0.1}, "structure": {"cell": {"a": 9.508, "c": 5.516}, "sites": [["K", "3f", 0.408, 0, 0], ["K", "3g", 0.7372, 0, 0.5], ["Re", "1a", 0, 0, 0], ["Re", "2d", "1/3", "2/3", 0.5], ["H", "3f", 0.8241, 0, 0], ["H", "6i", 0.1271, 0, 0.2155], ["H", "6k", 0.1435, 0.51, 0.5], ["H", "12l", 0.2228, 0.6909, 0.2786]], "relaxed_in": "r²SCAN", "starting_structure": "a measured one from the Crystallography Open Database"}, "notes_on_the_results": {"notes": ["Band gap by G₀W₀: 7.95 eV with VASP's runs in place of those of our DFT code, against 7.94 from our DFT code alone. The least direct gap is 8.05 eV, against 8.04.", "G₀W₀ was repeated only on a coarser k-mesh and with the smaller bases, with no estimate of the repeat's own error. The corrections for finer meshes and for the largest basis are our DFT code's in both results, and are unchecked."]}, "run_times": {"this_calculation": ["VASP, G₀W₀@r²SCAN quasiparticle energies with their ground state, 2 runs (36 atoms, 2 k-points): 16 min (1,120 bands, 105 eV screening cutoff) and 17 min (1,040 bands, 100 eV screening cutoff) on 16 vCPUs (AMD EPYC).", "VASP, G₀W₀@r²SCAN quasiparticle energies with their ground state (36 atoms, 2 k-points, 2,160 bands, 165 eV screening cutoff): 15 min on 60 vCPUs (Intel Xeon).", "Together these used 24 vCPU-hours."]}}